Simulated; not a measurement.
{"material": "amorphous La₀.₆Y₀.₄O₁.₅ on GaN", "family": "amorphous insulators on GaN and silicon carbide", "design": {"channel": "GaN", "host": "La", "guest": "Y", "share": 0.4, "nitrogen": 0}, "what": "one periodic stack of amorphous La₀.₆Y₀.₄O₁.₅ and GaN(0001), with two interfaces", "formula": "Ga120La24Y16H18N120O69", "method": "Quenched from the melt with the learned potential PET-MAD, and partly relaxed in r²SCAN with the channel's inner planes held. The barriers use this stack's line-up, HSE06 edges for the channel, and dielectric-dependent PBE0 edges for the vibrating glass. The channel is two mirrored halves, whose backs are capped with hydrogen and face each other across a gap.", "check_against_measurements": {"summary": "Barriers for holes were compared with 18 photoemission values from three groups, mostly of simple oxides on GaN. A change of insulator within one group's values was 0.63 eV off, against 1.03 eV for predicting no change, but among the metal oxides alone it was hardly better than predicting no change. Barriers for electrons failed the same check (1.6 eV off, no better than no change), and oxynitrides, the interface's own dipole and the other properties are unchecked.", "properties": {"barrier for holes": {"bar": "missed, with an error in a change of 0.63 eV, where 0.5 was allowed and predicting no change gives 1.03", "least_change_taken_as_resolved": "0.65 eV"}}, "failed": {"barrier for electrons": "an error in a change of 1.63 eV, against a bar of 0.50 and 1.60 for predicting no change"}}, "known_limit": "Against 12 measured cases on GaN and SiC, ten of this method's conduction edges were within about 0.8 eV, as often high as low. MgO's was about 3 eV too low, and that of an oxide of Al and Ti 1.5 eV too high. So a change in the barrier for electrons between insulators was no better than predicting none.", "caveats": ["By our own rule, a cell is partly crystallised if its cations' strongest Bragg peak is over half a perfect crystal's. Glassy ones have 0.15 to 0.4 of it, and some lie between.", "The hybrid's gaps of these glasses can miss those of real films by about 2 eV either way. Silica's is 9.9 eV against a measured 8.9 (Afanas'ev and Stesmans, 2000), and MgO's barriers on GaN are 2.3 eV for holes and 0.1 for electrons, against a measured 1.2 and 2.8 (Supardan and colleagues, 2019)."], "against_photoemission": "This very pair wasn't compared. In the check's La₂O₃ on GaN, the barrier for holes is 0.97 eV below one group's measured value. This design may miss by another amount.", "quench_ps": 13.8, "partly_crystallised": false, "strongest_bragg_peak_of_the_cations": 0.446, "barriers_ev": {"electrons": 1.398, "holes": 0.747}, "r2scan_gap_at_one_k_point_ev": 2.028, "largest_force_left_ev_angstrom": 0.069, "structure_from_learned_potential": {"lattice_angstrom": [[9.567, 5.524, 0.0], [-9.567, 5.524, 0.0], [0.0, 0.0, 48.931]], "sites_fractional": [["Ga", 0.0015, 0.5063, 0.5755], ["Ga", 0.1721, 0.8358, 0.5733], ["Ga", 0.9988, 0.0056, 0.5739], ["Ga", 0.1746, 0.335, 0.5724], ["Ga", 0.3333, 0.6689, 0.573], ["Ga", 0.3347, 0.1672, 0.5733], ["Ga", 0.5029, 0.4995, 0.5752], ["Ga", 0.6695, 0.8402, 0.5711], ["Ga", 0.502, 0.0001, 0.5631], ["Ga", 0.6678, 0.3371, 0.5761], ["Ga", 0.8378, 0.6758, 0.5756], ["Ga", 0.8375, 0.1712, 0.5734], ["N", 0.1665, 0.6675, 0.5603], ["N", 0.3352, 0.002, 0.5589], ["N", 0.1686, 0.166, 0.5598], ["N", 0.3395, 0.5045, 0.5605], ["N", 0.4988, 0.832, 0.5579], ["N", 0.5024, 0.3347, 0.5609], ["N", 0.6686, 0.6692, 0.5612], ["N", 0.8354, 0.0057, 0.5591], ["N", 0.6693, 0.1711, 0.5604], ["N", 0.834, 0.5039, 0.5621], ["N", 0.005, 0.8393, 0.561], ["N", 0.0055, 0.3403, 0.5613], ["Ga", 0.166, 0.6661, 0.5205], ["Ga", 0.3306, 0.0002, 0.5189], ["Ga", 0.1664, 0.1661, 0.5202], ["Ga", 0.3347, 0.5004, 0.5206], ["Ga", 0.4995, 0.8304, 0.5184], ["Ga", 0.5007, 0.334, 0.521], ["Ga", 0.667, 0.6658, 0.5209], ["Ga", 0.8344, 0.0011, 0.5198], ["Ga", 0.6702, 0.1707, 0.5195], ["Ga", 0.8338, 0.5011, 0.5215], ["Ga", 0.9999, 0.8339, 0.521], ["Ga", 0.0015, 0.3353, 0.5209], ["N", 0.0, 0.5, 0.5073], ["N", 0.1667, 0.8333, 0.5073], ["N", 0.0, 0.0, 0.5073], ["N", 0.1667, 0.3333, 0.5073], ["N", 0.3333, 0.6667, 0.5073], ["N", 0.3333, 0.1667, 0.5073], ["N", 0.5, 0.5, 0.5073], ["N", 0.6667, 0.8333, 0.5073], ["N", 0.5, 0.0, 0.5073], ["N", 0.6667, 0.3333, 0.5073], ["N", 0.8333, 0.6667, 0.5073], ["N", 0.8333, 0.1667, 0.5073], ["Ga", 0.0, 0.5, 0.4673], ["Ga", 0.1667, 0.8333, 0.4673], ["Ga", 0.0, 0.0, 0.4673], ["Ga", 0.1667, 0.3333, 0.4673], ["Ga", 0.3333, 0.6667, 0.4673], ["Ga", 0.3333, 0.1667, 0.4673], ["Ga", 0.5, 0.5, 0.4673], ["Ga", 0.6667, 0.8333, 0.4673], ["Ga", 0.5, 0.0, 0.4673], ["Ga", 0.6667, 0.3333, 0.4673], ["Ga", 0.8333, 0.6667, 0.4673], ["Ga", 0.8333, 0.1667, 0.4673], ["N", 0.1667, 0.6667, 0.4542], ["N", 0.3333, 1.0, 0.4542], ["N", 0.1667, 0.1667, 0.4542], ["N", 0.3333, 0.5, 0.4542], ["N", 0.5, 0.8333, 0.4542], ["N", 0.5, 0.3333, 0.4542], ["N", 0.6667, 0.6667, 0.4542], ["N", 0.8333, 1.0, 0.4542], ["N", 0.6667, 0.1667, 0.4542], ["N", 0.8333, 0.5, 0.4542], ["N", 0.0, 0.8333, 0.4542], ["N", 1.0, 0.3333, 0.4542], ["Ga", 0.1667, 0.6667, 0.4142], ["Ga", 0.3333, 1.0, 0.4142], ["Ga", 0.1667, 0.1667, 0.4142], ["Ga", 0.3333, 0.5, 0.4142], ["Ga", 0.5, 0.8333, 0.4142], ["Ga", 0.5, 0.3333, 0.4142], ["Ga", 0.6667, 0.6667, 0.4142], ["Ga", 0.8333, 1.0, 0.4142], ["Ga", 0.6667, 0.1667, 0.4142], ["Ga", 0.8333, 0.5, 0.4142], ["Ga", 0.0, 0.8333, 0.4142], ["Ga", 1.0, 0.3333, 0.4142], ["N", 0.0, 0.5, 0.4011], ["N", 0.1667, 0.8333, 0.4011], ["N", 0.0, 0.0, 0.4011], ["N", 0.1667, 0.3333, 0.4011], ["N", 0.3333, 0.6667, 0.4011], ["N", 0.3333, 0.1667, 0.4011], ["N", 0.5, 0.5, 0.4011], ["N", 0.6667, 0.8333, 0.4011], ["N", 0.5, 0.0, 0.4011], ["N", 0.6667, 0.3333, 0.4011], ["N", 0.8333, 0.6667, 0.4011], ["N", 0.8333, 0.1667, 0.4011], ["Ga", 0.0, 0.5, 0.3611], ["Ga", 0.1667, 0.8333, 0.3611], ["Ga", 0.0, 0.0, 0.3611], ["Ga", 0.1667, 0.3333, 0.3611], ["Ga", 0.3333, 0.6667, 0.3611], ["Ga", 0.3333, 0.1667, 0.3611], ["Ga", 0.5, 0.5, 0.3611], ["Ga", 0.6667, 0.8333, 0.3611], ["Ga", 0.5, 0.0, 0.3611], ["Ga", 0.6667, 0.3333, 0.3611], ["Ga", 0.8333, 0.6667, 0.3611], ["Ga", 0.8333, 0.1667, 0.3611], ["N", 0.1667, 0.6667, 0.348], ["N", 0.3333, 1.0, 0.348], ["N", 0.1667, 0.1667, 0.348], ["N", 0.3333, 0.5, 0.348], ["N", 0.5, 0.8333, 0.348], ["N", 0.5, 0.3333, 0.348], ["N", 0.6667, 0.6667, 0.348], ["N", 0.8333, 1.0, 0.348], ["N", 0.6667, 0.1667, 0.348], ["N", 0.8333, 0.5, 0.348], ["N", 0.0, 0.8333, 0.348], ["N", 1.0, 0.3333, 0.348], ["H", 0.3333, 1.0, 0.3272], ["H", 0.1667, 0.1667, 0.3272], ["H", 0.3333, 0.5, 0.3272], ["H", 0.5, 0.8333, 0.3272], ["H", 0.6667, 0.6667, 0.3272], ["H", 0.6667, 0.1667, 0.3272], ["H", 0.8333, 0.5, 0.3272], ["H", 0.0, 0.8333, 0.3272], ["H", 1.0, 0.3333, 0.3272], ["Ga", 0.9989, 0.5008, 0.9989], ["Ga", 0.1639, 0.8306, 0.9986], ["Ga", 0.9971, 0.9982, 0.9999], ["Ga", 0.1681, 0.3357, 0.0081], ["Ga", 0.3378, 0.6655, 0.9982], ["Ga", 0.3338, 0.166, 0.0082], ["Ga", 0.4904, 0.486, 0.9999], ["Ga", 0.6669, 0.8308, 0.9994], ["Ga", 0.5024, 0.9946, 0.999], ["Ga", 0.6601, 0.3222, 0.9984], ["Ga", 0.8284, 0.6623, 0.9976], ["Ga", 0.8328, 0.163, 0.9974], ["N", 0.1686, 0.666, 0.012], ["N", 0.3332, 0.9973, 0.0125], ["N", 0.1659, 0.166, 0.0144], ["N", 0.3335, 0.5006, 0.0147], ["N", 0.4999, 0.8298, 0.0132], ["N", 0.5016, 0.329, 0.0149], ["N", 0.6606, 0.6585, 0.0119], ["N", 0.8331, 0.9989, 0.0131], ["N", 0.6678, 0.1618, 0.0126], ["N", 0.8282, 0.4947, 0.0117], ["N", 0.9963, 0.8298, 0.0121], ["N", 0.998, 0.332, 0.0124], ["Ga", 0.1673, 0.6663, 0.0522], ["Ga", 0.3336, 0.9969, 0.0536], ["Ga", 0.1649, 0.1649, 0.0552], ["Ga", 0.3358, 0.503, 0.0543], ["Ga", 0.5003, 0.8327, 0.0527], ["Ga", 0.503, 0.3353, 0.0544], ["Ga", 0.6668, 0.6663, 0.0522], ["Ga", 0.8326, 0.9999, 0.0527], ["Ga", 0.6669, 0.1662, 0.0524], ["Ga", 0.8323, 0.4998, 0.0521], ["Ga", 0.999, 0.8319, 0.0524], ["Ga", 0.9967, 0.3331, 0.0535], ["N", 0.0, 0.5, 0.0662], ["N", 0.1667, 0.8333, 0.0662], ["N", 0.0, 0.0, 0.0662], ["N", 0.1667, 0.3333, 0.0662], ["N", 0.3333, 0.6667, 0.0662], ["N", 0.3333, 0.1667, 0.0662], ["N", 0.5, 0.5, 0.0662], ["N", 0.6667, 0.8333, 0.0662], ["N", 0.5, 0.0, 0.0662], ["N", 0.6667, 0.3333, 0.0662], ["N", 0.8333, 0.6667, 0.0662], ["N", 0.8333, 0.1667, 0.0662], ["Ga", 0.0, 0.5, 0.1062], ["Ga", 0.1667, 0.8333, 0.1062], ["Ga", 0.0, 0.0, 0.1062], ["Ga", 0.1667, 0.3333, 0.1062], ["Ga", 0.3333, 0.6667, 0.1062], ["Ga", 0.3333, 0.1667, 0.1062], ["Ga", 0.5, 0.5, 0.1062], ["Ga", 0.6667, 0.8333, 0.1062], ["Ga", 0.5, 0.0, 0.1062], ["Ga", 0.6667, 0.3333, 0.1062], ["Ga", 0.8333, 0.6667, 0.1062], ["Ga", 0.8333, 0.1667, 0.1062], ["N", 0.1667, 0.6667, 0.1192], ["N", 0.3333, 1.0, 0.1192], ["N", 0.1667, 0.1667, 0.1192], ["N", 0.3333, 0.5, 0.1192], ["N", 0.5, 0.8333, 0.1192], ["N", 0.5, 0.3333, 0.1192], ["N", 0.6667, 0.6667, 0.1192], ["N", 0.8333, 1.0, 0.1192], ["N", 0.6667, 0.1667, 0.1192], ["N", 0.8333, 0.5, 0.1192], ["N", 0.0, 0.8333, 0.1192], ["N", 1.0, 0.3333, 0.1192], ["Ga", 0.1667, 0.6667, 0.1592], ["Ga", 0.3333, 1.0, 0.1592], ["Ga", 0.1667, 0.1667, 0.1592], ["Ga", 0.3333, 0.5, 0.1592], ["Ga", 0.5, 0.8333, 0.1592], ["Ga", 0.5, 0.3333, 0.1592], ["Ga", 0.6667, 0.6667, 0.1592], ["Ga", 0.8333, 1.0, 0.1592], ["Ga", 0.6667, 0.1667, 0.1592], ["Ga", 0.8333, 0.5, 0.1592], ["Ga", 0.0, 0.8333, 0.1592], ["Ga", 1.0, 0.3333, 0.1592], ["N", 0.0, 0.5, 0.1723], ["N", 0.1667, 0.8333, 0.1723], ["N", 0.0, 0.0, 0.1723], ["N", 0.1667, 0.3333, 0.1723], ["N", 0.3333, 0.6667, 0.1723], ["N", 0.3333, 0.1667, 0.1723], ["N", 0.5, 0.5, 0.1723], ["N", 0.6667, 0.8333, 0.1723], ["N", 0.5, 0.0, 0.1723], ["N", 0.6667, 0.3333, 0.1723], ["N", 0.8333, 0.6667, 0.1723], ["N", 0.8333, 0.1667, 0.1723], ["Ga", 0.0, 0.5, 0.2123], ["Ga", 0.1667, 0.8333, 0.2123], ["Ga", 0.0, 0.0, 0.2123], ["Ga", 0.1667, 0.3333, 0.2123], ["Ga", 0.3333, 0.6667, 0.2123], ["Ga", 0.3333, 0.1667, 0.2123], ["Ga", 0.5, 0.5, 0.2123], ["Ga", 0.6667, 0.8333, 0.2123], ["Ga", 0.5, 0.0, 0.2123], ["Ga", 0.6667, 0.3333, 0.2123], ["Ga", 0.8333, 0.6667, 0.2123], ["Ga", 0.8333, 0.1667, 0.2123], ["N", 0.1667, 0.6667, 0.2254], ["N", 0.3333, 1.0, 0.2254], ["N", 0.1667, 0.1667, 0.2254], ["N", 0.3333, 0.5, 0.2254], ["N", 0.5, 0.8333, 0.2254], ["N", 0.5, 0.3333, 0.2254], ["N", 0.6667, 0.6667, 0.2254], ["N", 0.8333, 1.0, 0.2254], ["N", 0.6667, 0.1667, 0.2254], ["N", 0.8333, 0.5, 0.2254], ["N", 0.0, 0.8333, 0.2254], ["N", 1.0, 0.3333, 0.2254], ["H", 0.3333, 1.0, 0.2462], ["H", 0.1667, 0.1667, 0.2462], ["H", 0.3333, 0.5, 0.2462], ["H", 0.5, 0.8333, 0.2462], ["H", 0.6667, 0.6667, 0.2462], ["H", 0.6667, 0.1667, 0.2462], ["H", 0.8333, 0.5, 0.2462], ["H", 0.0, 0.8333, 0.2462], ["H", 1.0, 0.3333, 0.2462], ["O", 0.3457, 0.6893, 0.6102], ["Y", 0.9828, 0.3261, 0.7623], ["O", 0.5054, 0.4956, 0.6136], ["La", 0.3325, 0.2857, 0.6418], ["O", 0.0365, 0.1923, 0.86], ["La", 0.8187, 0.5225, 0.6423], ["O", 0.6282, 0.2962, 0.9615], ["O", 0.8887, 0.7304, 0.7602], ["O", 0.1266, 0.4027, 0.9124], ["O", 0.8717, 0.0529, 0.9108], ["O", 0.857, 0.6998, 0.6129], ["O", 0.8375, 0.4488, 0.6876], ["Y", 0.0527, 0.1258, 0.6953], ["O", 0.4743, 0.9231, 0.7758], ["O", 0.6652, 0.323, 0.6135], ["O", 0.7619, 0.3307, 0.8591], ["Y", 0.0426, 0.1824, 0.8154], ["Y", 0.5146, 0.6793, 0.6301], ["O", 0.6159, 0.9467, 0.8501], ["O", 0.7841, 0.114, 0.772], ["O", 0.7973, 0.3614, 0.754], ["Y", 0.2695, 0.2414, 0.7485], ["O", 0.173, 0.8446, 0.9614], ["O", 0.4126, 0.1728, 0.7625], ["O", 0.6819, 0.7043, 0.8476], ["Y", 0.2365, 0.4803, 0.7019], ["O", 0.8501, 0.1656, 0.9601], ["O", 0.5601, 0.0797, 0.7152], ["La", 0.5641, 0.6193, 0.939], ["O", 0.3438, 0.4511, 0.7661], ["O", 0.8685, 0.9695, 0.8162], ["O", 0.6723, 0.0758, 0.6603], ["O", 0.343, 0.1479, 0.6103], ["Y", 0.0565, 0.8894, 0.6326], ["La", 0.4304, 0.4597, 0.812], ["Y", 0.5937, 0.1364, 0.7577], ["O", 0.4386, 0.4294, 0.965], ["O", 0.1855, 0.1202, 0.9155], ["Y", 0.0419, 0.3492, 0.6307], ["O", 0.649, 0.8628, 0.6073], ["La", 0.2583, 0.2299, 0.8735], ["Y", 0.805, 0.0072, 0.6368], ["O", 0.657, 0.5017, 0.9112], ["O", 0.82, 0.6576, 0.9592], ["O", 0.2373, 0.8677, 0.9103], ["O", 0.949, 0.551, 0.9019], ["Y", 0.7977, 0.4663, 0.9395], ["O", 0.3914, 0.4573, 0.86], ["La", 0.3521, 0.0677, 0.8081], ["Y", 0.5814, 0.1179, 0.8641], ["La", 0.5175, 0.0921, 0.6314], ["O", 0.6755, 0.832, 0.9621], ["O", 0.9753, 0.006, 0.6112], ["Y", 0.6527, 0.9608, 0.8046], ["O", 0.5009, 0.9847, 0.9617], ["O", 0.659, 0.8034, 0.6614], ["O", 0.5897, 0.7905, 0.9033], ["La", 0.4087, 0.0839, 0.9356], ["O", 0.4588, 0.1937, 0.6645], ["O", 0.9287, 0.6036, 0.8287], ["O", 0.5937, 0.1422, 0.8137], ["O", 0.0286, 0.7155, 0.6585], ["La", 0.3247, 0.0335, 0.6956], ["O", 0.2004, 0.6352, 0.8604], ["O", 0.5761, 0.0928, 0.908], ["O", 0.0337, 0.036, 0.9637], ["O", 0.2214, 0.5175, 0.6591], ["La", 0.9261, 0.585, 0.7353], ["O", 0.8428, 0.1844, 0.6104], ["La", 0.81, 0.7218, 0.8064], ["O", 0.3499, 0.6479, 0.9612], ["O", 0.1937, 0.3258, 0.6096], ["La", 0.7787, 0.3734, 0.8117], ["La", 0.1857, 0.6486, 0.9347], ["O", 0.1934, 0.8509, 0.8186], ["La", 0.0219, 0.8768, 0.9326], ["O", 0.6587, 0.7932, 0.7771], ["La", 0.801, 0.2367, 0.6958], ["La", 0.014, 0.4101, 0.8753], ["La", 0.5729, 0.8848, 0.6944], ["La", 0.8821, 0.9536, 0.7534], ["O", 0.2016, 0.8503, 0.6104], ["O", 0.3676, 0.8893, 0.6665], ["O", 0.0072, 0.3667, 0.8093], ["Y", 0.2079, 0.7044, 0.6418], ["O", 0.3869, 0.6546, 0.8132], ["O", 0.0295, 0.3271, 0.7179], ["O", 0.9947, 0.5076, 0.9615], ["O", 0.1234, 0.0337, 0.7266], ["Y", 0.6742, 0.9898, 0.9347], ["La", 0.1572, 0.8271, 0.8676], ["La", 0.1544, 0.6318, 0.8103], ["O", 0.0092, 0.5176, 0.6144], ["O", 0.1557, 0.0565, 0.6648], ["La", 0.4576, 0.6939, 0.8636], ["O", 0.0671, 0.1779, 0.7693], ["O", 0.4021, 0.6819, 0.7156], ["Y", 0.0394, 0.2004, 0.9354], ["O", 0.3654, 0.0827, 0.8588], ["O", 0.2755, 0.308, 0.7025], ["O", 0.8257, 0.0062, 0.7119], ["O", 0.6462, 0.4804, 0.8072], ["La", 0.7727, 0.5672, 0.8725], ["O", 0.9638, 0.1981, 0.663], ["La", 0.8231, 0.9391, 0.8696], ["O", 0.9477, 0.8196, 0.882], ["O", 0.2573, 0.2189, 0.8196], ["O", 0.0963, 0.5701, 0.7607], ["La", 0.425, 0.6953, 0.7631]]}, "structure_after_r2scan": {"lattice_angstrom": [[9.567, 5.524, 0.0], [-9.567, 5.524, 0.0], [0.0, 0.0, 48.931]], "sites_fractional": [["Ga", 0.0009, 0.5064, 0.5757], ["Ga", 0.1721, 0.8359, 0.5734], ["Ga", 0.9979, 0.0054, 0.5742], ["Ga", 0.1738, 0.335, 0.5729], ["Ga", 0.3322, 0.6685, 0.5732], ["Ga", 0.3337, 0.1673, 0.5739], ["Ga", 0.5024, 0.4989, 0.5756], ["Ga", 0.6687, 0.8398, 0.5714], ["Ga", 0.5019, 0.9998, 0.5634], ["Ga", 0.6675, 0.337, 0.5762], ["Ga", 0.8375, 0.6759, 0.5757], ["Ga", 0.8368, 0.1707, 0.5736], ["N", 0.1661, 0.6676, 0.5603], ["N", 0.3353, 0.0026, 0.5591], ["N", 0.168, 0.1663, 0.56], ["N", 0.3391, 0.5043, 0.5606], ["N", 0.4981, 0.8315, 0.558], ["N", 0.5016, 0.3344, 0.5611], ["N", 0.668, 0.6691, 0.5613], ["N", 0.8347, 0.0054, 0.5591], ["N", 0.669, 0.1711, 0.5604], ["N", 0.8337, 0.5042, 0.5621], ["N", 0.005, 0.8397, 0.5611], ["N", 0.0051, 0.3403, 0.5614], ["Ga", 0.1659, 0.6661, 0.5207], ["Ga", 0.3307, 0.0003, 0.5192], ["Ga", 0.1663, 0.1662, 0.5205], ["Ga", 0.3347, 0.5003, 0.5208], ["Ga", 0.4994, 0.8304, 0.5186], ["Ga", 0.5006, 0.334, 0.5212], ["Ga", 0.6669, 0.6658, 0.5212], ["Ga", 0.8344, 0.0011, 0.52], ["Ga", 0.6701, 0.1707, 0.5197], ["Ga", 0.8338, 0.5012, 0.5217], ["Ga", 0.9999, 0.834, 0.5212], ["Ga", 0.0016, 0.3355, 0.5212], ["N", 0.0, 0.5, 0.5073], ["N", 0.1667, 0.8333, 0.5073], ["N", 0.0, 0.0, 0.5073], ["N", 0.1667, 0.3333, 0.5073], ["N", 0.3333, 0.6667, 0.5073], ["N", 0.3333, 0.1667, 0.5073], ["N", 0.5, 0.5, 0.5073], ["N", 0.6667, 0.8333, 0.5073], ["N", 0.5, 0.0, 0.5073], ["N", 0.6667, 0.3333, 0.5073], ["N", 0.8333, 0.6667, 0.5073], ["N", 0.8333, 0.1667, 0.5073], ["Ga", 0.0, 0.5, 0.4673], ["Ga", 0.1667, 0.8333, 0.4673], ["Ga", 0.0, 0.0, 0.4673], ["Ga", 0.1667, 0.3333, 0.4673], ["Ga", 0.3333, 0.6667, 0.4673], ["Ga", 0.3333, 0.1667, 0.4673], ["Ga", 0.5, 0.5, 0.4673], ["Ga", 0.6667, 0.8333, 0.4673], ["Ga", 0.5, 0.0, 0.4673], ["Ga", 0.6667, 0.3333, 0.4673], ["Ga", 0.8333, 0.6667, 0.4673], ["Ga", 0.8333, 0.1667, 0.4673], ["N", 0.1667, 0.6667, 0.4542], ["N", 0.3333, 1.0, 0.4542], ["N", 0.1667, 0.1667, 0.4542], ["N", 0.3333, 0.5, 0.4542], ["N", 0.5, 0.8333, 0.4542], ["N", 0.5, 0.3333, 0.4542], ["N", 0.6667, 0.6667, 0.4542], ["N", 0.8333, 1.0, 0.4542], ["N", 0.6667, 0.1667, 0.4542], ["N", 0.8333, 0.5, 0.4542], ["N", 0.0, 0.8333, 0.4542], ["N", 1.0, 0.3333, 0.4542], ["Ga", 0.1667, 0.6667, 0.4142], ["Ga", 0.3333, 1.0, 0.4142], ["Ga", 0.1667, 0.1667, 0.4142], ["Ga", 0.3333, 0.5, 0.4142], ["Ga", 0.5, 0.8333, 0.4142], ["Ga", 0.5, 0.3333, 0.4142], ["Ga", 0.6667, 0.6667, 0.4142], ["Ga", 0.8333, 1.0, 0.4142], ["Ga", 0.6667, 0.1667, 0.4142], ["Ga", 0.8333, 0.5, 0.4142], ["Ga", 0.0, 0.8333, 0.4142], ["Ga", 1.0, 0.3333, 0.4142], ["N", 0.0, 0.5, 0.4011], ["N", 0.1667, 0.8333, 0.4011], ["N", 0.0, 0.0, 0.4011], ["N", 0.1667, 0.3333, 0.4011], ["N", 0.3333, 0.6667, 0.4011], ["N", 0.3333, 0.1667, 0.4011], ["N", 0.5, 0.5, 0.4011], ["N", 0.6667, 0.8333, 0.4011], ["N", 0.5, 0.0, 0.4011], ["N", 0.6667, 0.3333, 0.4011], ["N", 0.8333, 0.6667, 0.4011], ["N", 0.8333, 0.1667, 0.4011], ["Ga", 0.0, 0.5, 0.3611], ["Ga", 0.1667, 0.8333, 0.3611], ["Ga", 0.0, 0.0, 0.3611], ["Ga", 0.1667, 0.3333, 0.3611], ["Ga", 0.3333, 0.6667, 0.3611], ["Ga", 0.3333, 0.1667, 0.3611], ["Ga", 0.5, 0.5, 0.3611], ["Ga", 0.6667, 0.8333, 0.3611], ["Ga", 0.5, 0.0, 0.3611], ["Ga", 0.6667, 0.3333, 0.3611], ["Ga", 0.8333, 0.6667, 0.3611], ["Ga", 0.8333, 0.1667, 0.3611], ["N", 0.1667, 0.6667, 0.348], ["N", 0.3333, 1.0, 0.348], ["N", 0.1667, 0.1667, 0.348], ["N", 0.3333, 0.5, 0.348], ["N", 0.5, 0.8333, 0.348], ["N", 0.5, 0.3333, 0.348], ["N", 0.6667, 0.6667, 0.348], ["N", 0.8333, 1.0, 0.348], ["N", 0.6667, 0.1667, 0.348], ["N", 0.8333, 0.5, 0.348], ["N", 0.0, 0.8333, 0.348], ["N", 1.0, 0.3333, 0.348], ["H", 0.3333, 1.0, 0.3272], ["H", 0.1667, 0.1667, 0.3272], ["H", 0.3333, 0.5, 0.3272], ["H", 0.5, 0.8333, 0.3272], ["H", 0.6667, 0.6667, 0.3272], ["H", 0.6667, 0.1667, 0.3272], ["H", 0.8333, 0.5, 0.3272], ["H", 0.0, 0.8333, 0.3272], ["H", 1.0, 0.3333, 0.3272], ["Ga", 0.998, 0.501, 0.9988], ["Ga", 0.1634, 0.8311, 0.9982], ["Ga", 0.9965, 0.998, 0.9997], ["Ga", 0.1694, 0.3368, 0.0072], ["Ga", 0.336, 0.6656, 0.9982], ["Ga", 0.3342, 0.168, 0.0071], ["Ga", 0.4908, 0.488, 0.0003], ["Ga", 0.6658, 0.8305, 0.9994], ["Ga", 0.502, 0.9951, 0.9989], ["Ga", 0.6597, 0.3226, 0.9985], ["Ga", 0.8281, 0.6624, 0.9975], ["Ga", 0.8321, 0.1626, 0.997], ["N", 0.1675, 0.6665, 0.0121], ["N", 0.3329, 0.9986, 0.0124], ["N", 0.1658, 0.1664, 0.0142], ["N", 0.3334, 0.5018, 0.0149], ["N", 0.4991, 0.83, 0.0132], ["N", 0.5015, 0.33, 0.015], ["N", 0.6612, 0.6596, 0.0122], ["N", 0.8325, 0.9988, 0.013], ["N", 0.6677, 0.162, 0.0126], ["N", 0.828, 0.4951, 0.012], ["N", 0.9961, 0.8301, 0.0122], ["N", 0.9984, 0.3321, 0.0122], ["Ga", 0.1672, 0.6665, 0.052], ["Ga", 0.3336, 0.9974, 0.0531], ["Ga", 0.165, 0.1651, 0.0546], ["Ga", 0.3354, 0.5028, 0.0541], ["Ga", 0.5002, 0.8328, 0.0525], ["Ga", 0.5027, 0.335, 0.0542], ["Ga", 0.667, 0.6665, 0.0521], ["Ga", 0.8324, 0.9999, 0.0524], ["Ga", 0.667, 0.1661, 0.0521], ["Ga", 0.8322, 0.4998, 0.0519], ["Ga", 0.9988, 0.8318, 0.0521], ["Ga", 0.9969, 0.3331, 0.053], ["N", 0.0, 0.5, 0.0662], ["N", 0.1667, 0.8333, 0.0662], ["N", 0.0, 0.0, 0.0662], ["N", 0.1667, 0.3333, 0.0662], ["N", 0.3333, 0.6667, 0.0662], ["N", 0.3333, 0.1667, 0.0662], ["N", 0.5, 0.5, 0.0662], ["N", 0.6667, 0.8333, 0.0662], ["N", 0.5, 0.0, 0.0662], ["N", 0.6667, 0.3333, 0.0662], ["N", 0.8333, 0.6667, 0.0662], ["N", 0.8333, 0.1667, 0.0662], ["Ga", 0.0, 0.5, 0.1062], ["Ga", 0.1667, 0.8333, 0.1062], ["Ga", 0.0, 0.0, 0.1062], ["Ga", 0.1667, 0.3333, 0.1062], ["Ga", 0.3333, 0.6667, 0.1062], ["Ga", 0.3333, 0.1667, 0.1062], ["Ga", 0.5, 0.5, 0.1062], ["Ga", 0.6667, 0.8333, 0.1062], ["Ga", 0.5, 0.0, 0.1062], ["Ga", 0.6667, 0.3333, 0.1062], ["Ga", 0.8333, 0.6667, 0.1062], ["Ga", 0.8333, 0.1667, 0.1062], ["N", 0.1667, 0.6667, 0.1192], ["N", 0.3333, 1.0, 0.1192], ["N", 0.1667, 0.1667, 0.1192], ["N", 0.3333, 0.5, 0.1192], ["N", 0.5, 0.8333, 0.1192], ["N", 0.5, 0.3333, 0.1192], ["N", 0.6667, 0.6667, 0.1192], ["N", 0.8333, 1.0, 0.1192], ["N", 0.6667, 0.1667, 0.1192], ["N", 0.8333, 0.5, 0.1192], ["N", 0.0, 0.8333, 0.1192], ["N", 1.0, 0.3333, 0.1192], ["Ga", 0.1667, 0.6667, 0.1592], ["Ga", 0.3333, 1.0, 0.1592], ["Ga", 0.1667, 0.1667, 0.1592], ["Ga", 0.3333, 0.5, 0.1592], ["Ga", 0.5, 0.8333, 0.1592], ["Ga", 0.5, 0.3333, 0.1592], ["Ga", 0.6667, 0.6667, 0.1592], ["Ga", 0.8333, 1.0, 0.1592], ["Ga", 0.6667, 0.1667, 0.1592], ["Ga", 0.8333, 0.5, 0.1592], ["Ga", 0.0, 0.8333, 0.1592], ["Ga", 1.0, 0.3333, 0.1592], ["N", 0.0, 0.5, 0.1723], ["N", 0.1667, 0.8333, 0.1723], ["N", 0.0, 0.0, 0.1723], ["N", 0.1667, 0.3333, 0.1723], ["N", 0.3333, 0.6667, 0.1723], ["N", 0.3333, 0.1667, 0.1723], ["N", 0.5, 0.5, 0.1723], ["N", 0.6667, 0.8333, 0.1723], ["N", 0.5, 0.0, 0.1723], ["N", 0.6667, 0.3333, 0.1723], ["N", 0.8333, 0.6667, 0.1723], ["N", 0.8333, 0.1667, 0.1723], ["Ga", 0.0, 0.5, 0.2123], ["Ga", 0.1667, 0.8333, 0.2123], ["Ga", 0.0, 0.0, 0.2123], ["Ga", 0.1667, 0.3333, 0.2123], ["Ga", 0.3333, 0.6667, 0.2123], ["Ga", 0.3333, 0.1667, 0.2123], ["Ga", 0.5, 0.5, 0.2123], ["Ga", 0.6667, 0.8333, 0.2123], ["Ga", 0.5, 0.0, 0.2123], ["Ga", 0.6667, 0.3333, 0.2123], ["Ga", 0.8333, 0.6667, 0.2123], ["Ga", 0.8333, 0.1667, 0.2123], ["N", 0.1667, 0.6667, 0.2254], ["N", 0.3333, 1.0, 0.2254], ["N", 0.1667, 0.1667, 0.2254], ["N", 0.3333, 0.5, 0.2254], ["N", 0.5, 0.8333, 0.2254], ["N", 0.5, 0.3333, 0.2254], ["N", 0.6667, 0.6667, 0.2254], ["N", 0.8333, 1.0, 0.2254], ["N", 0.6667, 0.1667, 0.2254], ["N", 0.8333, 0.5, 0.2254], ["N", 0.0, 0.8333, 0.2254], ["N", 1.0, 0.3333, 0.2254], ["H", 0.3333, 1.0, 0.2462], ["H", 0.1667, 0.1667, 0.2462], ["H", 0.3333, 0.5, 0.2462], ["H", 0.5, 0.8333, 0.2462], ["H", 0.6667, 0.6667, 0.2462], ["H", 0.6667, 0.1667, 0.2462], ["H", 0.8333, 0.5, 0.2462], ["H", 0.0, 0.8333, 0.2462], ["H", 1.0, 0.3333, 0.2462], ["O", 0.3434, 0.6883, 0.6103], ["Y", 0.9794, 0.322, 0.7621], ["O", 0.5042, 0.4953, 0.6138], ["La", 0.326, 0.2849, 0.6428], ["O", 0.0305, 0.1891, 0.8597], ["La", 0.8173, 0.5243, 0.6424], ["O", 0.6261, 0.297, 0.9619], ["O", 0.8878, 0.7295, 0.7599], ["O", 0.1153, 0.397, 0.9123], ["O", 0.8669, 0.0385, 0.9115], ["O", 0.8571, 0.7015, 0.6128], ["O", 0.8413, 0.4522, 0.6876], ["Y", 0.048, 0.1259, 0.6959], ["O", 0.4717, 0.9172, 0.7758], ["O", 0.6665, 0.3243, 0.6135], ["O", 0.7557, 0.3236, 0.8596], ["Y", 0.0388, 0.1795, 0.8151], ["Y", 0.5117, 0.6781, 0.6302], ["O", 0.6129, 0.9421, 0.8501], ["O", 0.7814, 0.1146, 0.7743], ["O", 0.7936, 0.3522, 0.7516], ["Y", 0.268, 0.2399, 0.7485], ["O", 0.1708, 0.8443, 0.9612], ["O", 0.4092, 0.1694, 0.7624], ["O", 0.6777, 0.7, 0.8472], ["Y", 0.2312, 0.4784, 0.702], ["O", 0.8468, 0.1617, 0.9599], ["O", 0.5552, 0.0767, 0.7155], ["La", 0.5587, 0.6158, 0.9386], ["O", 0.3427, 0.4478, 0.7661], ["O", 0.8688, 0.9646, 0.8162], ["O", 0.6691, 0.0745, 0.6603], ["O", 0.3358, 0.1464, 0.6109], ["Y", 0.0592, 0.8929, 0.6326], ["La", 0.432, 0.4568, 0.8121], ["Y", 0.5888, 0.1312, 0.758], ["O", 0.4335, 0.4301, 0.9659], ["O", 0.184, 0.1184, 0.9155], ["Y", 0.037, 0.3485, 0.6311], ["O", 0.6463, 0.8613, 0.6074], ["La", 0.2532, 0.2241, 0.8729], ["Y", 0.8018, 0.0059, 0.6372], ["O", 0.654, 0.5004, 0.9117], ["O", 0.819, 0.6567, 0.9595], ["O", 0.2294, 0.8595, 0.9098], ["O", 0.9454, 0.5496, 0.9018], ["Y", 0.7936, 0.4646, 0.9393], ["O", 0.3905, 0.4521, 0.8601], ["La", 0.3456, 0.0621, 0.808], ["Y", 0.5746, 0.1111, 0.8637], ["La", 0.5132, 0.0934, 0.6322], ["O", 0.6708, 0.8278, 0.9623], ["O", 0.9731, 0.0052, 0.6113], ["Y", 0.6473, 0.9524, 0.8046], ["O", 0.4992, 0.9824, 0.9618], ["O", 0.6542, 0.8019, 0.6614], ["O", 0.5772, 0.7829, 0.9042], ["La", 0.3988, 0.0711, 0.9344], ["O", 0.4598, 0.2004, 0.6649], ["O", 0.9283, 0.5956, 0.8303], ["O", 0.5865, 0.1366, 0.8144], ["O", 0.0286, 0.7185, 0.6583], ["La", 0.3209, 0.0374, 0.6961], ["O", 0.1999, 0.632, 0.8603], ["O", 0.5723, 0.0866, 0.9076], ["O", 0.0323, 0.035, 0.9637], ["O", 0.2163, 0.5157, 0.6593], ["La", 0.9209, 0.5792, 0.7347], ["O", 0.8411, 0.1829, 0.6106], ["La", 0.8144, 0.7191, 0.8067], ["O", 0.3407, 0.6432, 0.9615], ["O", 0.1898, 0.3272, 0.61], ["La", 0.7765, 0.3656, 0.812], ["La", 0.1781, 0.6401, 0.9336], ["O", 0.1838, 0.8449, 0.8179], ["La", 0.0158, 0.8734, 0.932], ["O", 0.6585, 0.7894, 0.7772], ["La", 0.7971, 0.2358, 0.6963], ["La", 0.0091, 0.4067, 0.8741], ["La", 0.5649, 0.8832, 0.6941], ["La", 0.8795, 0.9489, 0.7535], ["O", 0.2016, 0.85, 0.6104], ["O", 0.3634, 0.8898, 0.6666], ["O", 0.0072, 0.3661, 0.8092], ["Y", 0.2055, 0.7041, 0.642], ["O", 0.3856, 0.649, 0.8129], ["O", 0.0265, 0.3187, 0.7179], ["O", 0.9902, 0.5068, 0.9616], ["O", 0.1251, 0.0343, 0.7261], ["Y", 0.6687, 0.9836, 0.9343], ["La", 0.1453, 0.8156, 0.8669], ["La", 0.1543, 0.6278, 0.8094], ["O", 0.0077, 0.5179, 0.6144], ["O", 0.1527, 0.0576, 0.665], ["La", 0.4523, 0.6889, 0.8634], ["O", 0.0647, 0.1745, 0.7691], ["O", 0.3969, 0.6783, 0.7153], ["Y", 0.0337, 0.1941, 0.9347], ["O", 0.3586, 0.0757, 0.8589], ["O", 0.2739, 0.3088, 0.7021], ["O", 0.8203, 0.0044, 0.7122], ["O", 0.6491, 0.478, 0.8081], ["La", 0.7629, 0.5589, 0.872], ["O", 0.9604, 0.1958, 0.663], ["La", 0.8193, 0.9345, 0.869], ["O", 0.9393, 0.8131, 0.8821], ["O", 0.2537, 0.2155, 0.8194], ["O", 0.0923, 0.5627, 0.7601], ["La", 0.4254, 0.6899, 0.7627]]}, "definitions": "The barrier for holes is the channel's valence edge less the insulator's, and that for electrons is the insulator's conduction edge less the channel's. By our own rule, the glass's valence edge passes over one filled level for every 20 anions, which in oxides usually puts it 0.2 to 0.7 eV under the highest, and with nitrogen can put it further. Its conduction edge passes over up to as many empty levels that are spread over fewer than ten atoms.", "run_times": ["r²SCAN and HSE06 on the channel's crystal (4 atoms): 11 s on 16 vCPUs (Intel Xeon).", "melt, quench and vibrations of the glass with PET-MAD, 6 runs (95 atoms): 1,026 to 1,241 s each on 4 vCPUs (AMD EPYC, Intel Xeon).", "r²SCAN relaxation of the glass in the DFT code, 6 runs (95 atoms): 117 to 526 s each on 16 vCPUs (AMD EPYC).", "levels of the glass in the DFT code, once with HSE06 and twice with dielectric-dependent PBE0, 6 runs (95 atoms): 269 to 451 s each on 16 vCPUs (AMD EPYC).", "melt and quench of the insulator on the channel with PET-MAD, 10 runs (277 atoms): 645 to 2,089 s each on 16 vCPUs (AMD EPYC, Intel Xeon).", "r²SCAN relaxation of the stack in the DFT code, 10 runs (367 atoms): 422 to 1,436 s each on 16 vCPUs (AMD EPYC, Intel Xeon)."]}